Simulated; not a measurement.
{"formula": "SrBi2SnS6", "space_group": "R3", "property": "surface energy and band edges", "of": {"face": "(1 0 -1 4)", "terminations": ["S, with S at 0.17 Å and Sn at 0.36 Å beneath it as cut", "S, with S at 0.27 Å and S at 1.12 Å beneath it as cut"]}, "method": {"name": "r²SCAN+rVV10 on a slab", "program": "dft"}, "notes": ["The cut breaks 5.6 Bi–S (2.77 to 2.85 Å), 2.8 Sn–S (2.60 Å) and 2.8 Sr–S (3.04 Å) bonds per nm², for the two new faces together.", "The slab's two sides differ, so its energy and stress are their means, and any pair of numbers is in the order of the terminations.", "The slab is bare and stoichiometric. A learned potential (PET-OMat) chose its cut.", "The values leave out spin–orbit coupling.", "The remaining notes are on the crystal's structure and ground state.", "Without spin–orbit coupling, the gap in r²SCAN+rVV10 of a compound of Pb, Bi or Po can be far wider than the real one, as it is in PbTe and Bi₂Te₃.", "With spin–orbit coupling a gap in r²SCAN+rVV10 is usually too narrow, so it needn't be nearer the real one than the gap without."], "caution": "Some of these results are doubtful; see the notes after them.", "values": {"mean_surface_energy_J_per_m2": null, "ionisation_energy_eV": null, "electron_affinity_eV": null}, "structure": {"cell": {"a": 7.027, "c": 18.532}, "sites": [["Sr", "3a", 0, 0, 0], ["Bi", "3a", 0, 0, 0.2047], ["Bi", "3a", 0, 0, 0.7132], ["Sn", "3a", 0, 0, 0.5136], ["S", "9b", 0.0382, 0.3371, 0.1102], ["S", "9b", 0.0629, 0.6836, 0.272]], "relaxed_in": "r²SCAN+rVV10", "starting_structure": "a calculated one from the Alexandria database", "slab": {"atoms": 50, "thickness_A": 18.4, "surface_cell": {"a": 7.03, "b": 10.2, "gamma": 90.0}}}, "ground_state": {"method": "r²SCAN+rVV10", "program": "dft", "energy_above_hull_meV_per_atom": 90, "magnetic_order": "none"}, "notes_on_the_results": {"notes": ["As cut, the slab has an electric field inside, from a polar cut or from charge that passes between its sides, and it wasn't relaxed. Another termination of this face needn't have one. Such a field tilts a slab's levels, and makes its energy depend on its thickness. So its figures are unreliable, and none is given as a value."], "on_the_method": {"known_error": "None applies, since it gives no value."}}, "run_times": {"this_property": ["The learned potential PET-OMat, first guess at the structure, which DFT may not use (10 atoms): 10 s on 4 vCPUs (Intel Xeon).", "The learned potential PET-OMat, screening and relaxations of candidate slabs, 5 runs (at most 128 atoms): from 67 s (1 face) to 9.4 min (14 faces) on 16 vCPUs (AMD EPYC), summing to 16 min.", "r²SCAN+rVV10 single point, 28 runs: from 6 s (20 atoms, 30 k-points) to 4.4 min (120 atoms, 20 k-points, cell with vacuum) on 16 vCPUs, summing to 35 min.", "r²SCAN+rVV10 single point, 5 runs (10 atoms): from 14 s (45 k-points) to 20 s (36 k-points) on 4 vCPUs (Intel Xeon), summing to 78 s.", "r²SCAN+rVV10 relaxation in a fixed cell, 6 runs (cell with vacuum): from 15 s (30 atoms, 9 k-points, 6 steps) to 3.2 min (80 atoms, 15 k-points, 9 steps) on 16 vCPUs (AMD EPYC), summing to 7.7 min.", "r²SCAN+rVV10 single point with band energies (40 atoms, 64 k-points, bands at 8 k-points, cell with vacuum): 64 s on 16 vCPUs (Intel Xeon).", "r²SCAN+rVV10 single point with band energies, 2 runs (10 atoms, bands at 1 k-point): 14 s (3×3×3 k-mesh) and 19 s (4×4×4 k-mesh) on 4 vCPUs (Intel Xeon).", "HSE06 single point with band energies (10 atoms, 4×4×4 k-mesh, bands at 2 k-points): 37 s on 16 vCPUs (AMD EPYC).", "HSE06 single point, 2 runs (cell with vacuum): 41 s (30 atoms, 9 k-points) and 4.4 min (60 atoms, 6 k-points) on 16 vCPUs (AMD EPYC).", "Together these used 18 vCPU-hours.", "These runs were for 8 cuts of its faces together."]}}